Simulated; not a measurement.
{"material": "Hf₃Si₂ on diamond(111)", "family": "contacts to diamond", "design": {"semiconductor": "diamond", "face": "(111)", "contact": "Hf3Si2", "termination": null}, "name": "Hf₃Si₂ on diamond(111)", "semiconductor": "diamond", "semiconductor_face": "(111)", "contact": "Hf3Si2", "contact_structure": "U₃Si₂ type", "contact_space_group": "P4/mbm", "spin": "none, so any magnetic order is left out", "terminating_element": null, "segregated_element": null, "method": "Periodic cells of alternating semiconductor and contact, each with two interfaces and its own orientation of the contact, which takes the strain. The learned potential PET-MAD chose each cell's endings and arrangement. Our DFT code then relaxed all but the semiconductor's middle in r²SCAN (PAW, 480 eV). A barrier joins r²SCAN's Fermi level to the bulk's HSE06 band edges through the electrostatic potential in that middle, with spin–orbit coupling in the valence edge. It and the interface energy are means of the cell's two interfaces. The interface energy is against the bulk semiconductor and the strained contact, whose strain energy is the learned potential's, at the chemical potentials given, which are in the middle of any range that is left free, and against the pure element for any added atoms. That with no reservoir has each cell at the potentials that favour it least, of those that the two crystals allow. A relaxation has settled once its forces are under 0.12 eV/Å and the next step promises under 0.03 eV, or once they are under 0.35 eV/Å and two steps have gained under 0.03 eV.", "check_against_measurements": {"summary": "This method failed its comparison with measurements on such contacts. Against published hole barriers of 38 contacts on bare or terminated diamond, it was 0.62 eV off (root mean square), and 0.31 eV too high on average. The difference between two contacts or terminations was 0.66 eV off, which ties with the 0.67 eV of predicting none. Compounds and interface energies are unchecked. That comparison came before terminated faces were made to keep their order, and a rerun of most of those cases was no better. The calculated gap is 5.30 eV, against a measured 5.47 (as quoted by Baumann and Nemanich, Journal of Applied Physics 83, 2072, 1998). So these values are this method's, and aren't known to be a real contact's.", "properties": {}}, "notes": ["with one cell, the barrier is that of the arrangement found, and another search could give a different one", "every interface is clean and at 0 K; the search lets the outer 3 to 4 Å of each crystal mix, which for a reactive metal can take up most or all of the contact, as that may be only 11 Å thick", "the search is short and can miss the lowest arrangement, and the barriers have no image lowering or band bending", "the k-mesh is shifted to leave out the zone's centre, so states at a band's very edge aren't sampled; a negative barrier means that the Fermi level lies in the band, and its size is rough", "VASP supplied the band edges' small steps from the k-mesh to the true extrema, and the spin–orbit shift"], "electron_barrier_eV": 4.03, "hole_barrier_eV": 1.27, "hse06_band_gap_eV": 5.3, "interface_energy_J_per_m2": 3.35, "interface_energy_with_no_reservoir_J_per_m2": 3.75, "values_are": "means over the cells", "cells_without_a_result": 0, "barrier_standard_error_eV": 0.14, "barrier_standard_error_is": "from the 0.14 eV by which such a contact's cells usually scatter", "chemical_potentials_against_the_elements_eV": {"C": 0.0, "Hf": -0.7, "Si": -1.05}, "cells": [{"contact_face": "(100)", "contact_strains_percent": [3.2, -6.6], "area_angstrom2": 49.4, "formula": "C164Hf32Si19", "electron_barrier_eV": 4.03, "hole_barrier_eV": 1.27, "interface_energy_J_per_m2": 3.35, "k_mesh": [4, 4, 1], "largest_force_eV_per_angstrom": 0.196, "relaxation_settled": true, "thickest_mixed_layer_angstrom": 0.2, "contact_atoms": 51, "contact_atoms_over_3.6_angstrom_from_the_semiconductors": 38, "structure_from_the_learned_potential": {"lattice_angstrom": [[7.553, 0.0, 0.0], [-3.777, 6.541, 0.0], [0.625, -0.68, 37.455]], "species": ["Hf", "Hf", "Si", "Si", "Hf", "Hf", "Hf", "C", "Hf", "Si", "C", "C", "C", "C", "C", "C", "C", "C", "C", "C", "C", "C", "C", "C", "C", "C", "C", "C", "C", "C", "C", "C", "C", "C", "C", "C", "C", "C", "C", "C", "C", "C", "C", "C", "C", "C", "C", "C", "C", "C", "C", "C", "C", "C", "C", "C", "C", "C", "C", "C", "C", "C", "C", "C", "C", "C", "C", "C", "C", "C", "C", "C", "C", "C", "C", "C", "C", "C", "C", "C", "C", "C", "C", "C", "C", "C", "C", "C", "C", "C", "C", "C", "C", "C", "C", "C", "C", "C", "C", "C", "C", "C", "C", "C", "C", "C", "C", "C", "C", "C", "C", "C", "C", "C", "C", "C", "C", "C", "C", "C", "C", "C", "C", "C", "C", "C", "C", "C", "C", "C", "C", "C", "C", "C", "C", "C", "C", "C", "C", "C", "C", "C", "C", "C", "C", "C", "C", "C", "C", "C", "C", "C", "C", "C", "C", "C", "C", "C", "C", "C", "C", "C", "C", "C", "C", "C", "C", "C", "C", "C", "C", "C", "C", "Hf", "Hf", "Hf", "Hf", "Si", "Si", "Hf", "Hf", "Si", "Si", "Hf", "Hf", "Hf", "Hf", "Si", "Si", "Hf", "Hf", "Si", "Si", "Hf", "Hf", "Hf", "Hf", "Si", "Si", "Hf", "Hf", "Si", "Si", "Hf", "Hf", "Hf", "Hf", "Si", "Si", "Hf", "Hf", "Si", "Si", "Hf", "Hf"], "cartesian_positions_angstrom": [[1.261, 1.936, -12.505], [5.037, 2.066, -12.259], [-0.581, 6.523, -12.074], [3.106, 6.524, -12.067], [3.144, 4.026, -10.753], [-0.627, 4.019, -10.76], [-2.509, 6.208, -10.299], [5.034, 2.711, -10.192], [5.03, 0.084, -10.099], [1.26, 2.297, -10.026], [5.034, 2.876, -8.629], [3.781, 5.09, -8.538], [-1.258, 5.091, -8.536], [0.038, 2.9, -8.482], [2.481, 2.898, -8.482], [1.262, 5.077, -8.458], [6.311, 0.726, -8.424], [3.755, 0.728, -8.427], [1.258, 0.784, -8.395], [3.78, 3.632, -8.082], [-1.259, 3.632, -8.076], [-2.517, 5.804, -7.994], [5.033, 1.446, -7.985], [-0.009, 5.811, -7.973], [2.533, 5.809, -7.976], [-0.012, 1.46, -7.936], [2.528, 1.461, -7.934], [1.261, 3.648, -7.938], [3.776, 3.632, -6.461], [-1.264, 3.632, -6.456], [-2.519, 5.816, -6.43], [5.042, 1.459, -6.41], [2.516, 5.812, -6.407], [-0.008, 5.808, -6.405], [0.0, 1.464, -6.395], [2.522, 1.468, -6.397], [1.259, 3.643, -6.402], [5.032, 4.358, -5.946], [-0.002, 4.358, -5.909], [6.301, 2.188, -5.908], [5.028, -0.002, -5.912], [2.523, 4.362, -5.911], [-0.002, 0.0, -5.908], [3.782, 2.188, -5.909], [2.514, 0.004, -5.909], [1.26, 2.192, -5.892], [-0.002, 4.355, -4.369], [-1.26, 2.186, -4.364], [5.035, 4.358, -4.381], [-3.775, 6.539, -4.366], [1.258, 6.54, -4.368], [2.526, 4.356, -4.37], [3.779, 2.185, -4.362], [-1.262, 6.539, -4.364], [1.258, 2.182, -4.358], [5.037, 2.912, -3.851], [3.782, 5.084, -3.857], [6.292, 0.724, -3.857], [-0.001, 2.906, -3.847], [-1.26, 5.082, -3.857], [1.257, 0.727, -3.846], [2.517, 2.906, -3.848], [1.263, 5.086, -3.862], [3.778, 0.724, -3.856], [5.036, 2.907, -2.313], [3.777, 5.088, -2.313], [6.294, 0.727, -2.313], [0.0, 2.907, -2.313], [-1.259, 5.088, -2.313], [1.259, 0.727, -2.313], [2.518, 2.907, -2.313], [1.259, 5.088, -2.313], [3.777, 0.727, -2.313], [-1.259, 3.634, -1.799], [-2.518, 5.814, -1.799], [0.0, 1.454, -1.799], [1.259, 3.634, -1.799], [0.0, 5.814, -1.799], [2.518, 1.454, -1.799], [3.777, 3.634, -1.799], [2.518, 5.814, -1.799], [5.036, 1.454, -1.799], [-1.259, 3.634, -0.257], [-2.518, 5.814, -0.257], [0.0, 1.454, -0.257], [1.259, 3.634, -0.257], [0.0, 5.814, -0.257], [2.518, 1.454, -0.257], [3.777, 3.634, -0.257], [2.518, 5.814, -0.257], [5.036, 1.454, -0.257], [0.0, 4.361, 0.257], [-1.259, 6.541, 0.257], [1.259, 2.18, 0.257], [2.518, 4.361, 0.257], [1.259, 6.541, 0.257], [3.777, 2.18, 0.257], [5.036, 4.361, 0.257], [0.0, 0.0, 0.257], [-1.259, 2.18, 0.257], [0.0, 4.361, 1.799], [-1.259, 6.541, 1.799], [1.259, 2.18, 1.799], [2.518, 4.361, 1.799], [1.259, 6.541, 1.799], [3.777, 2.18, 1.799], [5.036, 4.361, 1.799], [0.0, 0.0, 1.799], [-1.259, 2.18, 1.799], [1.259, 5.088, 2.313], [3.777, 0.727, 2.313], [2.518, 2.907, 2.313], [3.777, 5.088, 2.313], [6.294, 0.727, 2.313], [5.036, 2.907, 2.313], [-1.259, 5.088, 2.313], [1.259, 0.727, 2.313], [0.0, 2.907, 2.313], [1.255, 5.091, 3.856], [3.778, 0.729, 3.857], [2.514, 2.904, 3.848], [3.781, 5.09, 3.857], [6.29, 0.725, 3.853], [5.036, 2.911, 3.848], [-1.265, 5.085, 3.856], [1.257, 0.733, 3.853], [0.0, 2.902, 3.854], [3.772, 3.63, 4.356], [1.257, 3.635, 4.362], [-0.004, 1.447, 4.362], [2.518, 5.815, 4.371], [5.035, 1.463, 4.363], [2.518, 1.455, 4.366], [-0.008, 5.813, 4.366], [-2.516, 5.825, 4.367], [-1.256, 3.63, 4.369], [3.773, 3.632, 5.896], [1.253, 3.627, 5.904], [5.03, 1.458, 5.908], [2.516, 1.459, 5.909], [-0.002, 1.451, 5.91], [-1.257, 3.631, 5.907], [-0.007, 5.82, 5.906], [2.519, 5.815, 5.922], [-2.519, 5.816, 5.915], [0.002, 4.358, 6.412], [2.516, 4.349, 6.401], [5.031, 4.353, 6.399], [5.024, 0.012, 6.413], [-1.256, 2.175, 6.414], [2.523, 0.013, 6.409], [3.773, 2.188, 6.409], [1.254, 2.177, 6.413], [3.779, 6.541, 6.436], [2.516, 4.35, 7.952], [-2.52, 4.351, 7.951], [-0.007, 4.37, 7.966], [-1.266, 2.161, 7.98], [1.256, 2.163, 7.979], [5.02, 0.012, 7.997], [2.527, 0.021, 7.991], [3.767, 2.195, 7.989], [3.776, 6.533, 8.045], [1.242, 5.096, 8.396], [-1.252, 5.106, 8.394], [6.284, 0.715, 8.474], [1.264, 0.716, 8.48], [2.494, 2.895, 8.479], [5.044, 2.893, 8.478], [3.774, 5.056, 8.486], [3.776, 0.765, 8.513], [-0.005, 2.896, 8.536], [-0.001, 2.911, 10.053], [2.134, 4.437, 10.249], [-2.135, 4.44, 10.248], [2.077, 1.31, 10.524], [5.481, 1.313, 10.526], [-0.0, 5.796, 11.405], [3.777, 6.046, 11.52], [0.001, 3.287, 12.113], [3.778, 3.39, 12.364], [-0.003, 0.937, 13.292], [3.777, 0.901, 13.105], [-1.883, 5.521, 13.502], [1.879, 5.518, 13.5], [5.632, 2.225, 14.61], [1.918, 2.224, 14.608], [-0.002, 4.172, 14.879], [3.775, 4.214, 14.942], [-0.003, 0.126, 15.837], [3.774, 0.116, 15.791], [-0.001, 2.605, 16.674], [3.775, 2.598, 16.688], [-1.883, 4.563, 17.007], [1.88, 4.563, 17.006], [5.664, 1.294, 18.105], [1.886, 1.294, 18.107], [-0.001, 5.873, 18.428], [3.775, 5.865, 18.438], [-0.002, 3.397, 19.314], [3.774, 3.393, 19.319], [-0.002, 0.923, 20.194], [3.776, 0.922, 20.193], [-1.89, 5.498, 20.524], [1.886, 5.499, 20.527], [5.663, 2.238, 21.63], [1.886, 2.223, 21.632], [-0.002, 4.184, 21.946], [3.776, 4.185, 21.946], [-0.024, 0.127, 22.802], [3.794, 0.126, 22.799], [-0.02, 2.613, 23.775], [3.793, 2.612, 23.774], [-1.891, 4.548, 24.015], [1.887, 4.526, 24.011]]}, "structure_relaxed_in_r2scan": {"lattice_angstrom": [[7.553, 0.0, 0.0], [-3.777, 6.541, 0.0], [0.652, -0.752, 37.574]], "species": ["Hf", "Hf", "Si", "Si", "Hf", "Hf", "Hf", "C", "Hf", "Si", "C", "C", "C", "C", "C", "C", "C", "C", "C", "C", "C", "C", "C", "C", "C", "C", "C", "C", "C", "C", "C", "C", "C", "C", "C", "C", "C", "C", "C", "C", "C", "C", "C", "C", "C", "C", "C", "C", "C", "C", "C", "C", "C", "C", "C", "C", "C", "C", "C", "C", "C", "C", "C", "C", "C", "C", "C", "C", "C", "C", "C", "C", "C", "C", "C", "C", "C", "C", "C", "C", "C", "C", "C", "C", "C", "C", "C", "C", "C", "C", "C", "C", "C", "C", "C", "C", "C", "C", "C", "C", "C", "C", "C", "C", "C", "C", "C", "C", "C", "C", "C", "C", "C", "C", "C", "C", "C", "C", "C", "C", "C", "C", "C", "C", "C", "C", "C", "C", "C", "C", "C", "C", "C", "C", "C", "C", "C", "C", "C", "C", "C", "C", "C", "C", "C", "C", "C", "C", "C", "C", "C", "C", "C", "C", "C", "C", "C", "C", "C", "C", "C", "C", "C", "C", "C", "C", "C", "C", "C", "C", "C", "C", "C", "Hf", "Hf", "Hf", "Hf", "Si", "Si", "Hf", "Hf", "Si", "Si", "Hf", "Hf", "Hf", "Hf", "Si", "Si", "Hf", "Hf", "Si", "Si", "Hf", "Hf", "Hf", "Hf", "Si", "Si", "Hf", "Hf", "Si", "Si", "Hf", "Hf", "Hf", "Hf", "Si", "Si", "Hf", "Hf", "Si", "Si", "Hf", "Hf"], "cartesian_positions_angstrom": [[1.24, 1.929, -12.518], [5.015, 2.011, -12.309], [-0.607, 6.527, -12.082], [3.078, 6.515, -12.087], [3.172, 4.004, -10.832], [-0.687, 3.996, -10.815], [-2.544, 6.224, -10.268], [5.039, 2.669, -10.226], [5.022, 0.13, -10.058], [1.255, 2.325, -10.037], [5.037, 2.86, -8.603], [3.77, 5.083, -8.533], [-1.255, 5.086, -8.534], [0.037, 2.904, -8.483], [2.479, 2.905, -8.484], [1.26, 5.051, -8.467], [6.334, 0.722, -8.433], [3.736, 0.726, -8.429], [1.26, 0.791, -8.398], [3.78, 3.623, -8.063], [-1.263, 3.624, -8.062], [-2.519, 5.802, -7.996], [5.036, 1.447, -7.972], [-0.018, 5.802, -7.982], [2.534, 5.801, -7.982], [-0.006, 1.464, -7.936], [2.523, 1.466, -7.936], [1.258, 3.644, -7.931], [3.782, 3.628, -6.455], [-1.264, 3.626, -6.454], [-2.519, 5.816, -6.428], [5.036, 1.454, -6.418], [2.52, 5.807, -6.418], [0.0, 5.81, -6.418], [-0.006, 1.466, -6.4], [2.524, 1.466, -6.401], [1.26, 3.637, -6.401], [5.036, 4.356, -5.94], [-0.005, 4.36, -5.918], [6.289, 2.183, -5.908], [5.038, -0.004, -5.913], [2.523, 4.358, -5.912], [-0.002, 0.003, -5.913], [3.782, 2.185, -5.91], [2.518, 0.002, -5.914], [1.259, 2.184, -5.892], [-0.006, 4.36, -4.371], [-1.261, 2.185, -4.365], [5.034, 4.361, -4.377], [-3.773, 6.541, -4.368], [1.257, 6.542, -4.368], [2.524, 4.358, -4.366], [3.783, 2.187, -4.367], [-1.26, 6.539, -4.368], [1.258, 2.183, -4.36], [5.037, 2.911, -3.854], [3.778, 5.089, -3.857], [6.294, 0.727, -3.857], [-0.001, 2.91, -3.852], [-1.261, 5.087, -3.857], [1.261, 0.728, -3.853], [2.52, 2.906, -3.852], [1.258, 5.088, -3.859], [3.775, 0.73, -3.856], [5.036, 2.907, -2.313], [3.777, 5.088, -2.313], [6.294, 0.727, -2.313], [0.0, 2.907, -2.313], [-1.259, 5.088, -2.313], [1.259, 0.727, -2.313], [2.518, 2.907, -2.313], [1.259, 5.088, -2.313], [3.777, 0.727, -2.313], [-1.259, 3.634, -1.799], [-2.518, 5.814, -1.799], [0.0, 1.454, -1.799], [1.259, 3.634, -1.799], [0.0, 5.814, -1.799], [2.518, 1.454, -1.799], [3.777, 3.634, -1.799], [2.518, 5.814, -1.799], [5.036, 1.454, -1.799], [-1.259, 3.634, -0.257], [-2.518, 5.814, -0.257], [0.0, 1.454, -0.257], [1.259, 3.634, -0.257], [0.0, 5.814, -0.257], [2.518, 1.454, -0.257], [3.777, 3.634, -0.257], [2.518, 5.814, -0.257], [5.036, 1.454, -0.257], [0.0, 4.361, 0.257], [-1.259, 6.541, 0.257], [1.259, 2.18, 0.257], [2.518, 4.361, 0.257], [1.259, 6.541, 0.257], [3.777, 2.18, 0.257], [5.036, 4.361, 0.257], [0.0, 0.0, 0.257], [-1.259, 2.18, 0.257], [0.0, 4.361, 1.799], [-1.259, 6.541, 1.799], [1.259, 2.18, 1.799], [2.518, 4.361, 1.799], [1.259, 6.541, 1.799], [3.777, 2.18, 1.799], [5.036, 4.361, 1.799], [0.0, 0.0, 1.799], [-1.259, 2.18, 1.799], [1.259, 5.088, 2.313], [3.777, 0.727, 2.313], [2.518, 2.907, 2.313], [3.777, 5.088, 2.313], [6.294, 0.727, 2.313], [5.036, 2.907, 2.313], [-1.259, 5.088, 2.313], [1.259, 0.727, 2.313], [0.0, 2.907, 2.313], [1.259, 5.09, 3.856], [3.78, 0.725, 3.855], [2.517, 2.905, 3.855], [3.78, 5.085, 3.859], [6.293, 0.723, 3.857], [5.034, 2.91, 3.855], [-1.26, 5.084, 3.856], [1.259, 0.728, 3.856], [0.003, 2.903, 3.855], [3.774, 3.633, 4.369], [1.26, 3.635, 4.362], [-0.002, 1.448, 4.369], [2.521, 5.812, 4.37], [5.036, 1.457, 4.365], [2.52, 1.452, 4.367], [-0.002, 5.813, 4.366], [-2.516, 5.816, 4.37], [-1.257, 3.629, 4.364], [3.776, 3.632, 5.921], [1.256, 3.625, 5.907], [5.034, 1.454, 5.914], [2.522, 1.457, 5.915], [-0.001, 1.447, 5.916], [-1.253, 3.628, 5.91], [-0.001, 5.818, 5.913], [2.521, 5.819, 5.926], [-2.515, 5.816, 5.925], [0.002, 4.356, 6.409], [2.512, 4.358, 6.403], [5.041, 4.355, 6.405], [5.029, 0.006, 6.419], [-1.256, 2.176, 6.417], [2.524, 0.01, 6.424], [3.779, 2.185, 6.423], [1.254, 2.174, 6.418], [3.781, 6.537, 6.444], [2.52, 4.35, 7.97], [-2.514, 4.351, 7.975], [-0.0, 4.364, 7.973], [-1.253, 2.168, 7.976], [1.255, 2.166, 7.975], [5.033, 0.01, 8.006], [2.526, 0.014, 8.007], [3.776, 2.191, 8.013], [3.78, 6.531, 8.047], [1.24, 5.104, 8.405], [-1.238, 5.109, 8.414], [6.298, 0.717, 8.481], [1.261, 0.721, 8.494], [2.502, 2.887, 8.474], [5.05, 2.887, 8.477], [3.778, 5.062, 8.478], [3.779, 0.76, 8.512], [0.001, 2.896, 8.519], [-0.001, 2.885, 10.069], [2.122, 4.386, 10.252], [-2.115, 4.392, 10.267], [2.004, 1.266, 10.558], [5.443, 1.263, 10.48], [0.001, 5.799, 11.468], [3.76, 5.982, 11.546], [0.003, 3.243, 12.152], [3.742, 3.379, 12.405], [0.014, 0.877, 13.352], [3.768, 0.853, 13.175], [-1.885, 5.469, 13.523], [1.873, 5.481, 13.532], [5.631, 2.173, 14.648], [1.905, 2.174, 14.672], [-0.002, 4.131, 14.944], [3.771, 4.169, 14.994], [0.001, 0.082, 15.908], [3.767, 0.069, 15.863], [-0.003, 2.56, 16.753], [3.773, 2.548, 16.76], [-1.88, 4.506, 17.069], [1.889, 4.507, 17.072], [5.673, 1.229, 18.174], [1.889, 1.232, 18.196], [-0.006, 5.822, 18.496], [3.774, 5.806, 18.511], [-0.002, 3.345, 19.38], [3.8, 3.342, 19.399], [0.005, 0.868, 20.274], [3.79, 0.865, 20.276], [-1.888, 5.451, 20.617], [1.883, 5.442, 20.598], [5.672, 2.186, 21.72], [1.886, 2.141, 21.742], [0.01, 4.117, 22.032], [3.774, 4.122, 22.035], [-0.062, 0.07, 22.886], [3.835, 0.067, 22.888], [-0.026, 2.548, 23.873], [3.802, 2.546, 23.866], [-1.883, 4.511, 24.085], [1.889, 4.46, 24.064]]}}], "notes_on_the_results": {"notes": ["the search could add or remove atoms at the chemical potentials given, as if from a reservoir, and the interface energy includes what that gained; had the two crystals been their only source, with pure elements left over, the same cells would give 3.75 J/m², or less if those elements reacted in turn"]}, "run_times": ["structure search with the learned potential PET-MAD (215 atoms): 1,519 s on 16 vCPUs (AMD EPYC).", "r²SCAN relaxation in our DFT code (215 atoms): 689 s on 16 vCPUs (Intel Xeon).", "r²SCAN single point in our DFT code (215 atoms): 963 s on 16 vCPUs (Intel Xeon)."]}